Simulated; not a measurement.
{"formula": "Ni3Mn2Nb(PO4)6", "space_group": "P1", "property": "electric field gradients and quadrupole couplings", "method": {"name": "r²SCAN+U (U = 2.4 eV on Ni and 1.7 eV on Mn)", "program": "our DFT code", "known_error": "In our tests on 74 crystals, none a known magnet or with a U, 83 quadrupole couplings lay typically 10% from the measured ones, but small ones can be far off, and in four salts with nearly degenerate d orbitals Fe's Mössbauer splittings were mostly 1.6 to 3 times too large."}, "notes": ["The gradients are for atoms at rest. Vzz is the tensor's principal value of largest size. A coupling is the size of eQVzz/h, for the isotope's tabulated quadrupole moment Q (Stone, IAEA, INDC(NDS)-0833, 2021). A site's number counts its element's sites in the structure's order.", "The gradients are those of the magnetic state, whose order, uneven filling of the orbitals or slight distortion can give a site a gradient or an asymmetry that the structure's symmetry forbids. Where it makes a site's atoms differ, the largest is given. An NQR line leaves out the hyperfine field of that order, which would split it.", "The remaining notes are on the crystal's structure and ground state.", "In our tests on oxides, the gap in r²SCAN with a U missed measured ones by 0.5 eV on average, and was about as often too wide as too narrow.", "r²SCAN+U can choose the wrong magnetic order, or give one to a crystal that really has none.", "With a U, an order of the d orbitals can distort a crystal far more than it really does."], "caution": "Some of these results are doubtful; see the notes after them.", "values": {"sites": {"Ni1": {"Vzz_1e21_V_per_m2": 1.33, "asymmetry": 0.12, "isotope": "61Ni", "quadrupole_coupling_size_MHz": 5.23, "highest_NQR_line_MHz": 2.62}, "Ni2": {"Vzz_1e21_V_per_m2": -3.62, "asymmetry": 0.61, "isotope": "61Ni", "quadrupole_coupling_size_MHz": 14.2, "highest_NQR_line_MHz": 7.52}, "Ni3": {"Vzz_1e21_V_per_m2": -1.56, "asymmetry": 0.68, "isotope": "61Ni", "quadrupole_coupling_size_MHz": 6.11, "highest_NQR_line_MHz": 3.28}, "Mn1": {"Vzz_1e21_V_per_m2": 3.29, "asymmetry": 0.92, "isotope": "55Mn", "quadrupole_coupling_size_MHz": 26.3, "highest_NQR_line_MHz": 7.04}, "Mn2": {"Vzz_1e21_V_per_m2": 3.52, "asymmetry": 0.94, "isotope": "55Mn", "quadrupole_coupling_size_MHz": 28.1, "highest_NQR_line_MHz": 7.5}, "Nb": {"Vzz_1e21_V_per_m2": -9.48, "asymmetry": 0.3, "Vzz_axis": "towards a neighbouring O", "isotope": "93Nb", "quadrupole_coupling_size_MHz": 73.3, "highest_NQR_line_MHz": 12.1}, "P1": {"Vzz_1e21_V_per_m2": -3.98, "asymmetry": 0.98}, "P2": {"Vzz_1e21_V_per_m2": -4.79, "asymmetry": 0.72}, "P3": {"Vzz_1e21_V_per_m2": 4.9, "asymmetry": 0.87}, "P4": {"Vzz_1e21_V_per_m2": 4.35, "asymmetry": 0.49}, "P5": {"Vzz_1e21_V_per_m2": 4.67, "asymmetry": 0.91}, "P6": {"Vzz_1e21_V_per_m2": 4.1, "asymmetry": 0.94}, "O1": {"Vzz_1e21_V_per_m2": 9.07, "asymmetry": 0.34, "isotope": "17O", "quadrupole_coupling_size_MHz": 5.61, "highest_NQR_line_MHz": 1.65}, "O2": {"Vzz_1e21_V_per_m2": 10.2, "asymmetry": 0.99, "isotope": "17O", "quadrupole_coupling_size_MHz": 6.29, "highest_NQR_line_MHz": 1.67}, "O3": {"Vzz_1e21_V_per_m2": 10.8, "asymmetry": 0.65, "isotope": "17O", "quadrupole_coupling_size_MHz": 6.67, "highest_NQR_line_MHz": 1.87}, "O4": {"Vzz_1e21_V_per_m2": 9.97, "asymmetry": 0.28, "isotope": "17O", "quadrupole_coupling_size_MHz": 6.17, "highest_NQR_line_MHz": 1.82}, "O5": {"Vzz_1e21_V_per_m2": 9.03, "asymmetry": 0.67, "isotope": "17O", "quadrupole_coupling_size_MHz": 5.59, "highest_NQR_line_MHz": 1.56}, "O6": {"Vzz_1e21_V_per_m2": -11.0, "asymmetry": 0.68, "isotope": "17O", "quadrupole_coupling_size_MHz": 6.79, "highest_NQR_line_MHz": 1.89}, "O7": {"Vzz_1e21_V_per_m2": 9.59, "asymmetry": 0.68, "isotope": "17O", "quadrupole_coupling_size_MHz": 5.94, "highest_NQR_line_MHz": 1.66}, "O8": {"Vzz_1e21_V_per_m2": 10.2, "asymmetry": 0.33, "isotope": "17O", "quadrupole_coupling_size_MHz": 6.28, "highest_NQR_line_MHz": 1.85}, "O9": {"Vzz_1e21_V_per_m2": 9.01, "asymmetry": 0.35, "isotope": "17O", "quadrupole_coupling_size_MHz": 5.58, "highest_NQR_line_MHz": 1.64}, "O10": {"Vzz_1e21_V_per_m2": -12.0, "asymmetry": 0.46, "isotope": "17O", "quadrupole_coupling_size_MHz": 7.4, "highest_NQR_line_MHz": 2.14}, "O11": {"Vzz_1e21_V_per_m2": 10.8, "asymmetry": 0.73, "isotope": "17O", "quadrupole_coupling_size_MHz": 6.72, "highest_NQR_line_MHz": 1.86}, "O12": {"Vzz_1e21_V_per_m2": 8.49, "asymmetry": 0.12, "isotope": "17O", "quadrupole_coupling_size_MHz": 5.25, "highest_NQR_line_MHz": 1.57}, "O13": {"Vzz_1e21_V_per_m2": 11.6, "asymmetry": 0.2, "isotope": "17O", "quadrupole_coupling_size_MHz": 7.21, "highest_NQR_line_MHz": 2.14}, "O14": {"Vzz_1e21_V_per_m2": -10.3, "asymmetry": 0.94, "isotope": "17O", "quadrupole_coupling_size_MHz": 6.36, "highest_NQR_line_MHz": 1.7}, "O15": {"Vzz_1e21_V_per_m2": 9.66, "asymmetry": 0.94, "isotope": "17O", "quadrupole_coupling_size_MHz": 5.98, "highest_NQR_line_MHz": 1.6}, "O16": {"Vzz_1e21_V_per_m2": 9.38, "asymmetry": 0.3, "isotope": "17O", "quadrupole_coupling_size_MHz": 5.81, "highest_NQR_line_MHz": 1.71}, "O17": {"Vzz_1e21_V_per_m2": 10.6, "asymmetry": 0.24, "isotope": "17O", "quadrupole_coupling_size_MHz": 6.53, "highest_NQR_line_MHz": 1.94}, "O18": {"Vzz_1e21_V_per_m2": 9.69, "asymmetry": 0.82, "isotope": "17O", "quadrupole_coupling_size_MHz": 6.0, "highest_NQR_line_MHz": 1.63}, "O19": {"Vzz_1e21_V_per_m2": 9.79, "asymmetry": 0.98, "isotope": "17O", "quadrupole_coupling_size_MHz": 6.06, "highest_NQR_line_MHz": 1.61}, "O20": {"Vzz_1e21_V_per_m2": 9.31, "asymmetry": 0.12, "isotope": "17O", "quadrupole_coupling_size_MHz": 5.76, "highest_NQR_line_MHz": 1.72}, "O21": {"Vzz_1e21_V_per_m2": 9.44, "asymmetry": 0.28, "isotope": "17O", "quadrupole_coupling_size_MHz": 5.85, "highest_NQR_line_MHz": 1.73}, "O22": {"Vzz_1e21_V_per_m2": 10.4, "asymmetry": 0.83, "isotope": "17O", "quadrupole_coupling_size_MHz": 6.42, "highest_NQR_line_MHz": 1.75}, "O23": {"Vzz_1e21_V_per_m2": 8.95, "asymmetry": 0.33, "isotope": "17O", "quadrupole_coupling_size_MHz": 5.54, "highest_NQR_line_MHz": 1.63}, "O24": {"Vzz_1e21_V_per_m2": 9.52, "asymmetry": 0.26, "isotope": "17O", "quadrupole_coupling_size_MHz": 5.89, "highest_NQR_line_MHz": 1.74}}}, "structure": {"cell": {"a": 8.283, "b": 8.288, "c": 8.584, "alpha": 118.1, "beta": 92.6, "gamma": 117.57}, "sites": [["Ni", "1a", 0, 0, 0], ["Ni", "1a", 0.216, 0.5783, 0.799], ["Ni", "1a", 0.4952, 0.0025, 0.4986], ["Mn", "1a", 0.3587, 0.2946, 0.6588], ["Mn", "1a", 0.8505, 0.2733, 0.1352], ["Nb", "1a", 0.7144, 0.5877, 0.3034], ["P", "1a", 0.1184, 0.8194, 0.623], ["P", "1a", 0.2914, 0.5034, 0.1098], ["P", "1a", 0.4111, 0.0736, 0.1851], ["P", "1a", 0.5992, 0.7809, 0.6933], ["P", "1a", 0.8137, 0.4978, 0.8988], ["P", "1a", 0.9017, 0.1007, 0.4042], ["O", "1a", 0.0467, 0.9363, 0.7635], ["O", "1a", 0.091, 0.3172, 0.0804], ["O", "1a", 0.1009, 0.2423, 0.5558], ["O", "1a", 0.181, 0.6954, 0.6596], ["O", "1a", 0.2587, 0.1121, 0.1432], ["O", "1a", 0.2734, 0.9976, 0.596], ["O", "1a", 0.3029, 0.4587, 0.9181], ["O", "1a", 0.3215, 0.7155, 0.257], ["O", "1a", 0.3936, 0.8706, 0.0377], ["O", "1a", 0.4214, 0.121, 0.3842], ["O", "1a", 0.4459, 0.5831, 0.6948], ["O", "1a", 0.4592, 0.4885, 0.1828], ["O", "1a", 0.5244, 0.8832, 0.6337], ["O", "1a", 0.6095, 0.3299, 0.7415], ["O", "1a", 0.6218, 0.2674, 0.2185], ["O", "1a", 0.6815, 0.6758, 0.5407], ["O", "1a", 0.7488, 0.1298, 0.4714], ["O", "1a", 0.753, 0.9575, 0.8873], ["O", "1a", 0.7882, 0.4471, 0.0604], ["O", "1a", 0.8362, 0.8574, 0.3246], ["O", "1a", 0.8561, 0.7226, 0.9802], ["O", "1a", 0.9221, 0.1403, 0.2449], ["O", "1a", 0.9599, 0.6437, 0.4197], ["O", "1a", 0.9634, 0.457, 0.8363]], "relaxed_in": "r²SCAN+U (U = 2.4 eV on Ni and 1.7 eV on Mn)", "starting_structure": "a calculated one from the Materials Project"}, "ground_state": {"method": "r²SCAN+U", "program": "our DFT code", "energy_above_hull_meV_per_atom": 117, "magnetic_order": "ferromagnetic"}, "notes_on_the_results": {"notes": ["By Löwdin's projections, Nb's d orbitals hold 2.93 electrons, and dxy + dx²−y² − (dxz + dyz)/2 − dz² is −0.05, with z along the axis of Vzz. These counts move charge from anions to cations, so they compare only between sites with like neighbours, and to about 0.03 electron. A positive imbalance makes Vzz more positive, but uneven p orbitals, which aren't counted, often outweigh it.", "The gradient at Ni1, Ni2 and Ni3 is less sure than the known error says. In our repeats of gradients over 0.3 × 10²¹ V/m² that passed our other checks, our DFT code's and VASP's sizes differed by over a quarter at 17 of 48 sites of Ni and 12 of 44 of Ir, against 4% of all others.", "Where the asymmetry is near 1, Vzz's sign and axis say little.", "The remaining notes are on the crystal's structure and ground state.", "The crystal's relaxation began in space group R3 with 36 atoms in the primitive cell, and didn't keep that symmetry.", "The electrons with a U may settle in several states, and this is the lowest that a search found in this cell."]}, "run_times": {"this_property": ["Our DFT code, r²SCAN+U single point with electric field gradients (72 atoms, 108 k-points, spin-polarised): 20 min on 32 vCPUs (AMD EPYC).", "Our DFT code, r²SCAN+U single point (72 atoms, 108 k-points, spin-polarised): 23 min on 32 vCPUs (AMD EPYC).", "Together these used 23 vCPU-hours."]}}